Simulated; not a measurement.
{"formula": "Co6Ga5Al", "space_group": "Cmmm", "property": "Bader charges", "method": {"name": "r²SCAN, with Bader's analysis of the density", "program": "our DFT code", "known_error": "In our tests on over 100 crystals, our DFT code's and VASP's mean charges of an element differed by 0.01 e in the median, and by about 0.3 e at most, in perchlorates, where our DFT code's match a calculation with all the electrons."}, "notes": ["Sites are numbered by element in the order of the structure's list, and are given only where an element's atoms differ by 0.05 e or more.", "A Bader charge is not an oxidation state: in a salt it's usually smaller, and in an alloy it also counts how the atoms share the space.", "Our own script averages the atoms' charges, and gives any maximum of the density on a bond between two like atoms of a non-metal or metalloid to those atoms.", "Electrons between the atoms, as in an electride, count as an atom's unless the density has a maximum there.", "The remaining notes are on the crystal's structure and ground state.", "r²SCAN can give a metal moments that are too large, or that the real one lacks, and can choose the wrong order."], "structure": {"cell": {"a": 4.069, "b": 12.202, "c": 5.602}, "sites": [["Co", "4k", 0, 0, 0.2484], ["Co", "8n", 0, 0.333, 0.2501], ["Ga", "2b", 0.5, 0, 0], ["Ga", "4i", 0, 0.1666, 0], ["Ga", "4j", 0, 0.1648, 0.5], ["Al", "2c", 0.5, 0, 0.5]], "relaxed_in": "r²SCAN", "starting_structure": "a calculated one from the Alexandria database"}, "values": {"mean_charges_e": {"Co": -0.58, "Ga": 0.29, "Al": 1.99}, "charges_of_unlike_sites_e": {"Co1": -0.7, "Co2": -0.51, "Ga1": 0.26, "Ga2": 0.32, "Ga3": 0.28}, "mean_basin_volumes_Å3": {"Co": 12.8, "Ga": 11.5, "Al": 5.2}}, "ground_state": {"method": "r²SCAN", "program": "our DFT code", "energy_above_hull_meV_per_atom": 0, "magnetic_order": "antiferromagnetic"}, "run_times": {"this_property": ["Our DFT code, r²SCAN single point with Bader charges (12 atoms, 800 k-points, spin-polarised): 1.7 min on 16 vCPUs (AMD EPYC)."]}}